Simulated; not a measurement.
{"formula": "KClO4", "space_group": "Pnma", "property": "relaxed structure and ground state", "method": {"name": "r²SCAN", "program": "dft", "in_general": "The crystal is relaxed with density functional theory in a plane-wave PAW code, using r²SCAN, a meta-GGA functional, with spin. DFT starts from a learned potential's guess (PET-MAD or PET-OMat) where that lies near the starting structure, and from the starting structure too where the guess goes far. A few collinear magnetic orders are tried wherever a moment survives, and the relaxation keeps the starting symmetry unless such an order lowers it. All this is at 0 K, for perfectly ordered crystals, without zero-point energy, spin–orbit coupling, a Hubbard U or long-range dispersion forces."}, "structure": {"cell": {"a": 8.788, "b": 5.636, "c": 7.238}, "sites": [["K", "4c", 0.1807, 0.25, 0.1593], ["Cl", "4c", 0.0701, 0.25, 0.6874], ["O", "4c", 0.1951, 0.25, 0.5571], ["O", "4c", 0.4264, 0.25, 0.9084], ["O", "8d", 0.0809, 0.0406, 0.8041]], "relaxed_in": "r²SCAN", "starting_structure": "a measured one from the Crystallography Open Database", "before_relaxation": {"space_group": "Pnma", "cell": {"a": 8.768, "b": 5.624, "c": 7.204}, "sites": [["K", "4c", 0.1804, 0.25, 0.1614], ["Cl", "4c", 0.0695, 0.25, 0.6884], ["O", "4c", 0.194, 0.25, 0.5571], ["O", "4c", 0.4254, 0.25, 0.9061], ["O", "8d", 0.0809, 0.0406, 0.8056]]}}, "values": {"volume_Å3_per_atom": 14.94, "density_g_per_cm3": 2.57, "formation_energy_eV_per_atom": -0.737, "cohesive_energy_eV_per_atom": 2.99, "band_gap_eV": 6.76, "least_direct_gap_eV": 6.79, "magnetic_order": "none"}, "measured": ["Measured at 120 K: a = 8.768 Å, b = 5.624 Å and c = 7.204 Å (Marabello et al., Acta Crystallographica A, 2004; COD 9011079). The relaxed volume is 0.9% larger. In the measured cell, the relaxed fractional coordinates put every atom within 0.02 Å of its measured place."], "notes_on_the_results": {"notes": ["Relaxed KClO₄: space group Pnma, 24 atoms in the primitive cell, 14.94 Å³ per atom, 2.57 g/cm³", "Neighbours: K has 10 O at 2.82 to 3.11 Å [2 more O at 3.48 Å]. Cl has 4 O (1 at 1.44 and 3 at 1.45 Å). O1 has 1 Cl at 1.45 Å and 3 K (1 at 2.88 and 2 at 3.11 Å). O2 has 1 Cl at 1.44 Å and 1 K at 2.82 Å. O3 has 1 Cl at 1.45 Å and 3 K (1 at 2.84, 1 at 2.86 and 1 at 2.96 Å).", "Formation energy: −0.737 eV per atom, from bcc K (space group Im-3m), Cl₂ molecules and O₂ molecules.", "Magnetism: no moments survive from a start with parallel spins.", "Band gap (r²SCAN): 6.76 eV, indirect, from a point near k = (0, 0, 0.33) to Γ. At their nearest, the two edges' k-points lie 0.29 Å⁻¹ apart. The least direct gap is 6.79 eV, at Γ. Here k is in the reciprocal axes of the conventional cell."]}, "run_times": {"this_calculation": ["r²SCAN single point (24 atoms, 24 k-points, spin-polarised): 7 s on 16 vCPUs (Intel Xeon).", "r²SCAN single point (24 atoms, 120 k-points): 24 s on 4 vCPUs (Intel Xeon 6975P-C).", "r²SCAN relaxation (24 atoms, 24 k-points, 5 steps): 31 s on 4 vCPUs (Intel Xeon Platinum 8488C).", "r²SCAN single point with band energies, 2 runs (24 atoms, 24 k-points): 10 s (bands at 15 k-points) and 46 s (bands at 53 k-points) on 4 vCPUs.", "Together these used 9.3 vCPU-minutes."]}}